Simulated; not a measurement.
{"formula": "C15H12N2O3", "space_group": "P2_1", "property": "orbital make-up of the electronic states", "method": {"name": "r²SCAN+rVV10, with Löwdin's projections of the states", "program": "our DFT code", "known_error": "In our tests on 61 crystals, our DFT code and VASP agreed within 0.05 eV on a centre and 1 point on a share nine times in ten, but another choice of orbitals often changes a share by 10 to 60% of itself, and typically moves a centre by 0.1 eV, or by 0.3 for an early metal's d and 0.7 for a metal's p."}, "notes": ["Our DFT code projects the states on free atoms' orbitals, made orthogonal by Löwdin's method, and our own script averages over energy, so counts and shares are approximate.", "A shell's centre is the mean energy of the middle 80% of its filled states, over all its element's atoms, and its marks are the means around their 10% and 90% points. Its count includes its share of the bonds, so a formally empty shell has one too.", "What a shell has below the lowest energy that is counted, as in the 2s bands of N, O and F, is left out, so its count can be short.", "Energies are from the valence-band top, and states are counted down to −12 eV. A shell may have gaps between its marks, so its centre is a mean and needn't be a level. Weight in a distant band can pull a mark far out, and the centre too.", "The shares of the highest filled and the lowest empty state are means over any states that are degenerate with them. Those within 0.3 eV can differ, since a flatter band nearby can outweigh that state.", "The rest of the states lies in shells that aren't named, such as most elements' outer s, or in no orbital, as between the atoms.", "The remaining notes are on the crystal's structure and ground state.", "In a crystal of molecules, the gap in r²SCAN+rVV10 was typically 35 to 45% narrower than by G₀W₀ in our tests."], "structure": {"cell": {"a": 8.292, "b": 9.385, "c": 9.153, "beta": 116.83}, "sites": [["C", "2a", 0.0091, 0, 0.363], ["C", "2a", 0.0513, 0.5602, 0.803], ["C", "2a", 0.1018, 0.7535, 0.2886], ["C", "2a", 0.1507, 0.448, 0.6211], ["C", "2a", 0.1483, 0.882, 0.3931], ["C", "2a", 0.2234, 0.9508, 0.8108], ["C", "2a", 0.2178, 0.3606, 0.2291], ["C", "2a", 0.2509, 0.9432, 0.972], ["C", "2a", 0.283, 0.0637, 0.5898], ["C", "2a", 0.3015, 0.9241, 0.5199], ["C", "2a", 0.3113, 0.0546, 0.764], ["C", "2a", 0.367, 0.0389, 0.0879], ["C", "2a", 0.428, 0.1498, 0.8805], ["C", "2a", 0.4557, 0.1419, 0.0417], ["C", "2a", 0.4731, 0.8441, 0.5912], ["H", "2a", 0.0133, 0.6841, 0.3167], ["H", "2a", 0.0273, 0.7815, 0.159], ["H", "2a", 0.124, 0.446, 0.166], ["H", "2a", 0.1331, 0.8754, 0.721], ["H", "2a", 0.1839, 0.8609, 1.0075], ["H", "2a", 0.1864, 0.3106, 0.3205], ["H", "2a", 0.2226, 0.6937, 0.3092], ["H", "2a", 0.2174, 0.2806, 0.1425], ["H", "2a", 0.3709, 0.1449, 0.5786], ["H", "2a", 0.3902, 0.0333, 0.2141], ["H", "2a", 0.4527, 0.7164, 0.8685], ["H", "2a", 0.4975, 0.2298, 0.8445], ["O", "2a", 0.0961, 0.1065, 0.481], ["O", "2a", 0.3925, 0.4274, 0.3078], ["O", "2a", 0.4898, 0.7197, 0.5645], ["N", "2a", 0.0902, 0.6077, 0.9307], ["N", "2a", 0.2718, 0.41, 0.6016]], "relaxed_in": "r²SCAN+rVV10", "starting_structure": "a measured one from the Crystallography Open Database"}, "values": {"filled_shells": {"C 2p": {"electrons_per_atom": 2.7, "centre_eV": -4.42, "lower_mark_eV": -9.1, "upper_mark_eV": -0.7}, "H 1s": {"electrons_per_atom": 0.7, "centre_eV": -4.67, "lower_mark_eV": -8.8, "upper_mark_eV": -1.9}, "O 2p": {"electrons_per_atom": 4.4, "centre_eV": -3.47, "lower_mark_eV": -7.5, "upper_mark_eV": -0.7}, "N 2p": {"electrons_per_atom": 3.4, "centre_eV": -3.19, "lower_mark_eV": -4.1, "upper_mark_eV": -2.4}}, "shares_within_0.3_eV_of_the_valence_band_top_percent": {"C 2p": 94, "O 2p": 4, "N 2p": 1, "the rest": 1}, "shares_within_0.3_eV_of_the_conduction_band_bottom_percent": {"C 2p": 68, "O 2p": 17, "H 1s": 5, "N 2p": 5, "the rest": 6}, "shares_of_the_highest_filled_state_percent": {"C 2p": 91, "O 2p": 6, "H 1s": 1, "N 2p": 1, "the rest": 1}, "shares_of_the_lowest_empty_state_percent": {"C 2p": 68, "O 2p": 16, "H 1s": 5, "N 2p": 5, "the rest": 6}}, "ground_state": {"method": "r²SCAN+rVV10", "program": "our DFT code", "energy_above_hull_meV_per_atom": 315, "magnetic_order": "none"}, "notes_on_the_results": {"notes": ["The remaining notes are on the crystal's structure and ground state.", "Its volume ends 7% smaller than in the measured structure from which it began. The calculation leaves out thermal and zero-point expansion."]}, "run_times": {"this_property": ["Our DFT code, r²SCAN+rVV10 single point with density of states (64 atoms, 36 k-points, 336-point k-mesh for the density of states): 5.4 min on 16 vCPUs (Intel Xeon)."]}}